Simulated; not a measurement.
{"formula": "K3Ti2TaO8", "space_group": "P-3m1", "property": "electric field gradients and quadrupole couplings", "method": {"name": "r²SCAN", "program": "dft", "known_error": "In our tests on 74 crystals, 83 quadrupole couplings of various elements lay typically 10% from the measured ones, and within 25% four times in five, though small ones can be far off."}, "notes": ["The gradients are for atoms at rest. Vzz is the tensor's principal value of largest size. A coupling is the size of eQVzz/h, for the isotope's tabulated quadrupole moment Q (Stone, IAEA, INDC(NDS)-0833, 2021). A site's number counts its element's sites in the structure's order.", "Spin–orbit coupling is left out, which can move the gradients at and beside Ta. In our tests it moved some heavy elements' by next to nothing, and Bi's in Bi₂Se₃ by over half.", "The remaining notes are on the crystal's structure and ground state.", "In a wide-gap oxide of Ti, V, Nb, Ta, Mo or W, the gap in r²SCAN is typically 0 to 15% below the measured edge of absorption, by our tests."], "caution": "Some of these results are doubtful; see the notes after them.", "values": {"sites": {"K1": {"Vzz_1e21_V_per_m2": -1.12, "asymmetry": 0.0, "isotope": "39K", "quadrupole_coupling_size_MHz": 1.64, "highest_NQR_line_MHz": 0.818}, "K2": {"Vzz_1e21_V_per_m2": -0.98, "asymmetry": 0.0, "isotope": "39K", "quadrupole_coupling_size_MHz": 1.43, "highest_NQR_line_MHz": 0.716}, "Ti": {"Vzz_1e21_V_per_m2": -4.65, "asymmetry": 0.0, "Vzz_axis": "along c (towards a neighbouring O)", "isotope": "49Ti", "quadrupole_coupling_size_MHz": 27.8, "highest_NQR_line_MHz": 5.95}, "Ta": {"Vzz_1e21_V_per_m2": -2.54, "asymmetry": 0.0, "isotope": "181Ta", "quadrupole_coupling_size_MHz": 195, "highest_NQR_line_MHz": 41.8}, "O1": {"Vzz_1e21_V_per_m2": -1.67, "asymmetry": 0.0, "isotope": "17O", "quadrupole_coupling_size_MHz": 1.03, "highest_NQR_line_MHz": 0.31}, "O2": {"Vzz_1e21_V_per_m2": 1.86, "asymmetry": 0.86, "isotope": "17O", "quadrupole_coupling_size_MHz": 1.15, "highest_NQR_line_MHz": 0.311}}}, "structure": {"cell": {"a": 5.798, "c": 7.448}, "sites": [["K", "1a", 0, 0, 0], ["K", "2d", "1/3", "2/3", 0.3138], ["Ti", "2d", "1/3", "2/3", 0.7489], ["Ta", "1b", 0, 0, 0.5], ["O", "2d", "1/3", "2/3", 0.9759], ["O", "6i", 0.1608, 0.8392, 0.6557]], "relaxed_in": "r²SCAN", "starting_structure": "a calculated one from the Alexandria database"}, "ground_state": {"method": "r²SCAN", "program": "dft", "energy_above_hull_meV_per_atom": 52, "magnetic_order": "none"}, "notes_on_the_results": {"notes": ["Where the asymmetry is near 1, Vzz's sign and axis say little."]}, "run_times": {"this_property": ["r²SCAN single point with electric field gradients (14 atoms, 240 k-points): 18 s on 4 vCPUs (Intel Xeon)."]}}